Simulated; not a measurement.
{"series": "Loss of X from AlX2 as a radical, in the gas", "what_changes": "the ligand X", "about": "These values are gathered from the members' own records, and the series may have further members that aren't given here. A pair of members is compared in the methods that have both. The methods disagree on it if two put it in opposite orders, each by more than any stated margin, and it's otherwise too close to tell if one is within that margin. Signs are counted likewise. A percentage is null where the mean size is within the margin. Agreement between methods doesn't show that they're right.", "quantities": [{"quantity": "the reaction's enthalpy at 298 K, in kJ/mol", "methods_and_checks": ["Single points, in Gaussian bases, on PBE0-D3(BJ) structures, with shared vibrational and spin–orbit terms. CCSD(T) is in a triple-zeta basis, with MP2's correction to quadruple zeta. A member may never have been made. The check that follows covers only the members that are marked as within it. On 36 measured main-group bond enthalpies (nearly all to H, halogens or alkyls, and none of them to Ga or In), ωB97M-V is off by a mean of 10 kJ/mol (3.1%), and passes the marks that were set beforehand."], "members": [{"member": "AlH2 (X = H)", "ωB97M-V": 192.3, "PBE0-D3(BJ)": 210.3, "r²SCAN-D4": 230.5, "ωB97M(2)": 198.2, "CCSD(T)": 200.2}, {"member": "AlMe2 (X = Me)", "ωB97M-V": 176.3, "PBE0-D3(BJ)": 196.9, "r²SCAN-D4": 199.2, "ωB97M(2)": 181.9, "CCSD(T)": 177.5}, {"member": "AlEt2 (X = Et)", "ωB97M-V": 155.1, "PBE0-D3(BJ)": 173.5, "r²SCAN-D4": 175.0, "ωB97M(2)": 162.3, "CCSD(T)": 159.7}, {"member": "AlF2 (X = F)", "ωB97M-V": 418.6, "PBE0-D3(BJ)": 437.4, "r²SCAN-D4": 466.4, "ωB97M(2)": 429.6, "CCSD(T)": 439.1}, {"member": "AlCl2 (X = Cl)", "ωB97M-V": 278.8, "PBE0-D3(BJ)": 304.7, "r²SCAN-D4": 326.2, "ωB97M(2)": 283.4, "CCSD(T)": 285.0}, {"member": "AlBr2 (X = Br)", "ωB97M-V": 207.6, "PBE0-D3(BJ)": 243.0, "r²SCAN-D4": 263.4, "ωB97M(2)": 220.9, "CCSD(T)": 224.7}, {"member": "AlI2 (X = I)", "ωB97M-V": 137.2, "PBE0-D3(BJ)": 176.3, "r²SCAN-D4": 190.1, "ωB97M(2)": 152.0, "CCSD(T)": 156.4}, {"member": "Al(NMe2)2 (X = NMe2, dimethylamido)", "ωB97M-V": 178.1, "PBE0-D3(BJ)": 195.1, "r²SCAN-D4": 203.0, "ωB97M(2)": 193.2, "CCSD(T)": 197.1}, {"member": "Al(OH)2 (X = OH, hydroxo)", "ωB97M-V": 312.1, "PBE0-D3(BJ)": 331.0, "r²SCAN-D4": 351.4, "ωB97M(2)": 324.3, "CCSD(T)": 329.1}], "agreement": {"margin": 4.0, "all methods": {"on_each_member's_sign": {"agree": 9, "disagree": 0}, "on_each_pair's_order": {"agree": 33, "disagree": 1, "too_close_to_tell": 2}}, "PBE0-D3(BJ) against ωB97M-V": {"on_each_member's_sign": {"agree": 9, "disagree": 0}, "on_each_pair's_order": {"agree": 34, "disagree": 0, "too_close_to_tell": 2}, "mean_difference": 23.6, "mean_absolute_difference_as_percent_of_the_mean_size": 10.3, "mean_absolute_difference_in_changes_between_members_as_percent_of_their_mean_size": 8.6}, "r²SCAN-D4 against ωB97M-V": {"on_each_member's_sign": {"agree": 9, "disagree": 0}, "on_each_pair's_order": {"agree": 34, "disagree": 1, "too_close_to_tell": 1}, "mean_difference": 38.8, "mean_absolute_difference_as_percent_of_the_mean_size": 17.0, "mean_absolute_difference_in_changes_between_members_as_percent_of_their_mean_size": 15.8}, "ωB97M(2) against ωB97M-V": {"on_each_member's_sign": {"agree": 9, "disagree": 0}, "on_each_pair's_order": {"agree": 35, "disagree": 0, "too_close_to_tell": 1}, "mean_difference": 9.97, "mean_absolute_difference_as_percent_of_the_mean_size": 4.4, "mean_absolute_difference_in_changes_between_members_as_percent_of_their_mean_size": 4.9}, "CCSD(T) against ωB97M-V": {"on_each_member's_sign": {"agree": 9, "disagree": 0}, "on_each_pair's_order": {"agree": 33, "disagree": 0, "too_close_to_tell": 3}, "mean_difference": 12.5, "mean_absolute_difference_as_percent_of_the_mean_size": 5.5, "mean_absolute_difference_in_changes_between_members_as_percent_of_their_mean_size": 8.5}}}, {"quantity": "the length of the bond that breaks, in Å", "methods_and_checks": ["Relaxed in PBE0-D3(BJ), in the DFT code. On 33 measured gas-phase bond lengths, PBE0-D3(BJ) is off by a mean of 0.009 Å (0.5%), and passes the marks that were set beforehand."], "members": [{"member": "AlH2 (X = H)", "PBE0-D3(BJ)": 1.601}, {"member": "AlMe2 (X = Me)", "PBE0-D3(BJ)": 1.969}, {"member": "AlEt2 (X = Et)", "PBE0-D3(BJ)": 1.98}, {"member": "AlF2 (X = F)", "PBE0-D3(BJ)": 1.647}, {"member": "AlCl2 (X = Cl)", "PBE0-D3(BJ)": 2.101}, {"member": "AlBr2 (X = Br)", "PBE0-D3(BJ)": 2.262}, {"member": "AlI2 (X = I)", "PBE0-D3(BJ)": 2.493}, {"member": "Al(NMe2)2 (X = NMe2, dimethylamido)", "PBE0-D3(BJ)": 1.789}, {"member": "Al(OH)2 (X = OH, hydroxo)", "PBE0-D3(BJ)": 1.698}]}]}